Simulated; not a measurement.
{"material": "amorphous Si₁O₀.₄₄N₁.₀₄ on Ga₂AsP", "family": "amorphous insulators on silicon, germanium and other cubic channels", "design": {"channel": "Ga2AsP", "host": "Si", "guest": "Si", "share": 0.4, "nitrogen": 0.7}, "what": "one periodic stack of amorphous Si₁O₀.₄₄N₁.₀₄ and Ga₂AsP(001), with two interfaces", "formula": "Ga48As20N72O30P20Si63", "method": "A stack is periodic, with two abrupt interfaces on Ga₂AsP(001), and has no native oxide, interlayer, hydrogen or fixed charge. Both of the channel's faces end in Ga. The insulator has just enough extra anions to take the electrons of the faces' cut bonds. The channel is an unstrained, ordered cell of eight atoms, and not a random alloy. The insulator was melted and quenched between the faces by the learned potential PET-MAD, with every mass set to 25 u, under restraints that keep the channel whole, its back bonds free of anions, the anions apart and the film unpolarised. Then r²SCAN relaxed it for up to about eight steps at one k-point, with the channel's inner planes held, and lined up the two sides by the potentials at their atoms. The insulator's edges are medians over 5 cells of the glass alone, which PET-MAD quenched and r²SCAN relaxed. They are from PBE0 with 1/ε∞ of exact exchange, in one snapshot of PET-MAD's zero-point and 300 K vibrations. The channel's edges are HSE06's at r²SCAN's lattice, with the valence edge raised as spin–orbit coupling raises r²SCAN's. The code is our DFT code, but for the channel's lattice and spin–orbit shift and the glass's ε∞, which are VASP's.", "check_against_measurements": {"summary": "This method failed its check, against internal photoemission from one group on 12 channels and photoemission from seven groups on silicon. Between channels, a change in the insulator's conduction edge over the channel's valence edge was 0.68 eV off (root mean square), where 0.5 was allowed and predicting no change gives 0.70. A change of insulator was 0.69 eV off for electrons, against 0.64, and 0.87 for holes, against 0.92. Without silica, both were about twice as far off as predicting no change. Against internal photoemission, the conduction edges of insulators other than silica lay 0.5 eV too low on silicon, on average, and 0.5 eV too high on germanium. Barriers for holes were 0.7 eV too high on average, and Al₂O₃'s and HfO₂'s on silicon 0.9 to 2.3 eV too high. Nine of the alloy channels weren't compared, SiGe among them. The channel's gap, which the barrier for electrons subtracts, is unchecked, as are the density, the permittivity and the bonds.", "properties": {}}, "caveats": ["The potential feels no long-range field, and it sets where the ions near the interface end up, and so the interface's dipole. Melting eight pairs again in r²SCAN moved their mean barriers by up to 0.7 eV, and the standard errors leave that out.", "A stack has a gap if r²SCAN gives it over 0.3 eV at its one k-point. The others are averaged in, and the mean is unsound if they are the majority.", "By our own rule, a cell is partly crystallised if its cations' strongest Bragg peak is over half a perfect crystal's. Glassy ones have 0.15 to 0.4 of it, and some lie between.", "The hybrid's gaps of these glasses can miss those of real films by about 2 eV either way. Silica's is 9.9 eV against a measured 8.9 (Afanas'ev and Stesmans, 2000)."], "this_stack": {"electron_barrier_ev": 1.947, "hole_barrier_ev": 2.027, "r2scan_gap_at_one_k_point_ev": 1.278}, "mean_of_all_stacks": {"electron_barrier_ev": 2.354, "hole_barrier_ev": 1.619, "percent_with_a_gap": 60.0}, "partly_crystallised": false, "strongest_bragg_peak_of_the_cations": 0.202, "mean_atom_of_the_channel_faces": {"bonds_to_insulator_anions": 1.688, "bonds_to_insulator_cations": 0.188, "bonds_along_the_face": 0.0, "share_with_under_four_bonds": 0.375}, "largest_force_left_ev_angstrom": 0.367, "quench_ps": 13.8, "structure_from_learned_potential": {"lattice_angstrom": [[11.115, 0.0, 0.0], [0.0, 11.115, 0.0], [0.0, 0.0, 32.513]], "sites_fractional": [["Ga", 0.0087, 0.0143, 0.4278], ["Ga", 0.1979, 0.2257, 0.4213], ["Ga", 0.013, 0.541, 0.4229], ["Ga", 0.2291, 0.773, 0.4331], ["Ga", 0.4919, 0.9949, 0.4347], ["Ga", 0.7108, 0.1838, 0.4423], ["Ga", 0.5309, 0.5073, 0.4259], ["Ga", 0.7899, 0.7983, 0.4306], ["P", 0.1252, 0.3895, 0.3834], ["As", 0.3695, 0.1245, 0.3892], ["P", 0.1261, 0.8839, 0.3821], ["As", 0.3714, 0.6271, 0.3923], ["P", 0.6303, 0.3567, 0.3901], ["As", 0.8615, 0.1247, 0.3871], ["P", 0.6211, 0.8746, 0.3905], ["As", 0.8653, 0.6387, 0.3815], ["Ga", 0.9966, 0.2522, 0.3439], ["Ga", 0.2487, 0.001, 0.3412], ["Ga", 0.0069, 0.7541, 0.3409], ["Ga", 0.2542, 0.5046, 0.3423], ["Ga", 0.5036, 0.25, 0.3437], ["Ga", 0.7435, 0.9987, 0.3431], ["Ga", 0.5032, 0.7472, 0.3451], ["Ga", 0.7443, 0.4949, 0.3431], ["P", 0.125, 0.125, 0.2991], ["As", 0.375, 0.375, 0.2991], ["P", 0.125, 0.625, 0.2991], ["As", 0.375, 0.875, 0.2991], ["P", 0.625, 0.125, 0.2991], ["As", 0.875, 0.375, 0.2991], ["P", 0.625, 0.625, 0.2991], ["As", 0.875, 0.875, 0.2991], ["Ga", 0.0044, 0.0, 0.2564], ["Ga", 0.2456, 0.25, 0.2564], ["Ga", 0.0044, 0.5, 0.2564], ["Ga", 0.2456, 0.75, 0.2564], ["Ga", 0.5044, 0.0, 0.2564], ["Ga", 0.7456, 0.25, 0.2564], ["Ga", 0.5044, 0.5, 0.2564], ["Ga", 0.7456, 0.75, 0.2564], ["P", 0.125, 0.375, 0.2137], ["As", 0.375, 0.125, 0.2137], ["P", 0.125, 0.875, 0.2137], ["As", 0.375, 0.625, 0.2137], ["P", 0.625, 0.375, 0.2137], ["As", 0.875, 0.125, 0.2137], ["P", 0.625, 0.875, 0.2137], ["As", 0.875, 0.625, 0.2137], ["Ga", 0.0044, 0.25, 0.1709], ["Ga", 0.2456, 0.0, 0.1709], ["Ga", 0.0044, 0.75, 0.1709], ["Ga", 0.2456, 0.5, 0.1709], ["Ga", 0.5044, 0.25, 0.1709], ["Ga", 0.7456, 0.0, 0.1709], ["Ga", 0.5044, 0.75, 0.1709], ["Ga", 0.7456, 0.5, 0.1709], ["P", 0.125, 0.125, 0.1282], ["As", 0.375, 0.375, 0.1282], ["P", 0.125, 0.625, 0.1282], ["As", 0.375, 0.875, 0.1282], ["P", 0.625, 0.125, 0.1282], ["As", 0.875, 0.375, 0.1282], ["P", 0.625, 0.625, 0.1282], ["As", 0.875, 0.875, 0.1282], ["Ga", 0.0107, 0.9941, 0.0817], ["Ga", 0.2501, 0.2446, 0.086], ["Ga", 0.0042, 0.5013, 0.0882], ["Ga", 0.2469, 0.7455, 0.0853], ["Ga", 0.4968, 0.011, 0.0846], ["Ga", 0.7561, 0.2429, 0.0861], ["Ga", 0.5077, 0.5012, 0.0865], ["Ga", 0.7431, 0.7545, 0.0861], ["P", 0.1339, 0.3833, 0.0458], ["As", 0.3654, 0.1297, 0.0375], ["P", 0.1252, 0.8516, 0.0394], ["As", 0.3951, 0.6394, 0.0408], ["P", 0.6277, 0.3677, 0.0485], ["As", 0.8883, 0.1326, 0.0364], ["P", 0.6353, 0.8982, 0.0455], ["As", 0.8769, 0.6239, 0.0462], ["Ga", 0.012, 0.2811, 0.9989], ["Ga", 0.2642, 0.9597, 0.9969], ["Ga", 0.9936, 0.7157, 0.9905], ["Ga", 0.2721, 0.4956, 0.0076], ["Ga", 0.5155, 0.2553, 0.9994], ["Ga", 0.7259, 0.0359, 0.9952], ["Ga", 0.5019, 0.8072, 0.0008], ["Ga", 0.7516, 0.4885, 0.0094], ["N", 0.0635, 0.8238, 0.5202], ["Si", 0.9353, 0.1538, 0.7147], ["N", 0.296, 0.0921, 0.6101], ["N", 0.5204, 0.4278, 0.8181], ["Si", 0.9405, 0.2368, 0.9105], ["O", 0.0396, 0.7686, 0.6833], ["Si", 0.1017, 0.1603, 0.5083], ["N", 0.1757, 0.9799, 0.8725], ["N", 0.297, 0.8527, 0.4765], ["Si", 0.2475, 0.1187, 0.8707], ["O", 0.075, 0.6798, 0.4536], ["N", 0.7905, 0.8163, 0.6781], ["Si", 0.9627, 0.8384, 0.8449], ["Si", 0.312, 0.4233, 0.5765], ["Si", 0.8679, 0.0232, 0.9144], ["Si", 0.3282, 0.5793, 0.6569], ["N", 0.136, 0.4863, 0.8799], ["N", 0.5973, 0.0723, 0.471], ["Si", 0.5829, 0.5674, 0.8039], ["Si", 0.7874, 0.9574, 0.6611], ["N", 0.3918, 0.3054, 0.747], ["Si", 0.5462, 0.5165, 0.7065], ["Si", 0.7846, 0.6606, 0.8529], ["Si", 0.897, 0.3687, 0.4935], ["Si", 0.5561, 0.7281, 0.7337], ["Si", 0.3423, 0.2057, 0.6421], ["Si", 0.5486, 0.702, 0.9059], ["Si", 0.1726, 0.8652, 0.8366], ["N", 0.2434, 0.303, 0.6683], ["O", 0.4621, 0.7315, 0.5717], ["O", 0.1431, 0.933, 0.9586], ["Si", 0.878, 0.5853, 0.9333], ["Si", 0.7424, 0.8042, 0.9363], ["Si", 0.3989, 0.4021, 0.7873], ["N", 0.6576, 0.8183, 0.759], ["N", 0.6207, 0.3774, 0.552], ["Si", 0.4454, 0.8173, 0.8347], ["Si", 0.9987, 0.9314, 0.5508], ["N", 0.4911, 0.396, 0.9667], ["O", 0.2242, 0.8877, 0.6469], ["Si", 0.0364, 0.2501, 0.8304], ["N", 0.6591, 0.6128, 0.546], ["O", 0.6685, 0.7414, 0.6112], ["N", 0.9042, 0.4449, 0.5919], ["N", 0.7187, 0.9989, 0.6213], ["O", 0.2617, 0.6831, 0.6799], ["N", 0.8244, 0.9804, 0.7749], ["N", 0.921, 0.8895, 0.4513], ["Si", 0.3194, 0.9031, 0.7581], ["N", 0.8169, 0.2417, 0.4817], ["Si", 0.7459, 0.0857, 0.741], ["N", 0.4486, 0.8132, 0.8878], ["Si", 0.3433, 0.1561, 0.5624], ["N", 0.0178, 0.3318, 0.9443], ["Si", 0.1264, 0.4498, 0.7806], ["O", 0.4251, 0.1643, 0.6815], ["N", 0.1789, 0.2445, 0.8514], ["O", 0.0635, 0.2654, 0.6105], ["O", 0.2692, 0.9051, 0.5609], ["N", 0.7368, 0.5716, 0.8119], ["N", 0.7994, 0.1622, 0.908], ["N", 0.7434, 0.0932, 0.5436], ["N", 0.3985, 0.4848, 0.6886], ["Si", 0.2407, 0.3871, 0.8582], ["O", 0.5131, 0.6832, 0.8264], ["N", 0.5937, 0.6563, 0.687], ["Si", 0.5206, 0.3288, 0.8602], ["N", 0.5878, 0.7958, 0.9492], ["N", 0.6117, 0.2515, 0.6265], ["Si", 0.972, 0.0226, 0.7864], ["Si", 0.9047, 0.7232, 0.6951], ["N", 0.987, 0.2865, 0.5295], ["Si", 0.4907, 0.9182, 0.9266], ["O", 0.868, 0.8843, 0.565], ["O", 0.9009, 0.9207, 0.8803], ["N", 0.403, 0.4995, 0.5399], ["O", 0.8492, 0.4657, 0.7465], ["N", 0.5993, 0.5387, 0.4772], ["Si", 0.3932, 0.4476, 0.9292], ["N", 0.8515, 0.6106, 0.6629], ["N", 0.5909, 0.076, 0.7435], ["N", 0.3047, 0.8418, 0.8104], ["O", 0.0276, 0.0829, 0.7454], ["N", 0.0987, 0.1416, 0.456], ["Si", 0.0434, 0.5951, 0.855], ["N", 0.9007, 0.5903, 0.8798], ["N", 0.9868, 0.0642, 0.5251], ["Si", 0.5517, 0.9368, 0.766], ["Si", 0.753, 0.4685, 0.5691], ["N", 0.6166, 0.3226, 0.9009], ["Si", 0.215, 0.9617, 0.6035], ["N", 0.6963, 0.7196, 0.8906], ["O", 0.2063, 0.8592, 0.7297], ["N", 0.7527, 0.4905, 0.9516], ["N", 0.8435, 0.7716, 0.823], ["N", 0.4499, 0.8364, 0.7413], ["N", 0.5252, 0.5792, 0.755], ["N", 0.8786, 0.7074, 0.7472], ["Si", 0.6823, 0.3606, 0.6491], ["Si", 0.6062, 0.7538, 0.566], ["O", 0.0462, 0.4532, 0.6592], ["N", 0.4068, 0.9188, 0.9705], ["O", 0.0544, 0.3241, 0.7878], ["O", 0.0282, 0.2267, 0.6882], ["N", 0.3835, 0.2938, 0.5943], ["N", 0.2545, 0.4675, 0.9517], ["Si", 0.1071, 0.4639, 0.9332], ["O", 0.2467, 0.6871, 0.5392], ["Si", 0.7405, 0.593, 0.4983], ["Si", 0.6498, 0.1737, 0.921], ["Si", 0.7834, 0.3621, 0.7191], ["O", 0.1863, 0.4471, 0.7338], ["N", 0.3551, 0.0484, 0.757], ["Si", 0.5538, 0.2638, 0.5804], ["O", 0.9715, 0.1251, 0.8218], ["N", 0.0009, 0.097, 0.9231], ["N", 0.6268, 0.8974, 0.5467], ["O", 0.3711, 0.0948, 0.8488], ["Si", 0.7467, 0.9638, 0.5737], ["N", 0.0847, 0.7468, 0.8594], ["O", 0.6946, 0.4855, 0.619], ["Si", 0.0296, 0.3617, 0.5738], ["O", 0.9527, 0.3075, 0.8665], ["N", 0.5104, 0.5553, 0.9145], ["Si", 0.3597, 0.635, 0.5624], ["N", 0.2357, 0.1734, 0.529], ["O", 0.1675, 0.4203, 0.5666], ["O", 0.5572, 0.2011, 0.8366], ["N", 0.6332, 0.1636, 0.9731], ["N", 0.8295, 0.7005, 0.4796], ["Si", 0.0924, 0.3134, 0.6563], ["N", 0.6363, 0.3967, 0.7018], ["Si", 0.6019, 0.0498, 0.5237], ["N", 0.0198, 0.5697, 0.9564], ["N", 0.0202, 0.5524, 0.8017], ["N", 0.4976, 0.139, 0.5517], ["Si", 0.7171, 0.6934, 0.6547], ["N", 0.5339, 0.9415, 0.8193], ["Si", 0.6122, 0.4445, 0.9348], ["N", 0.3766, 0.3652, 0.8832], ["Si", 0.9021, 0.4731, 0.6448], ["Si", 0.4411, 0.1427, 0.7317], ["N", 0.817, 0.2266, 0.7431], ["N", 0.8297, 0.3552, 0.6686], ["N", 0.3201, 0.5559, 0.6078], ["Si", 0.223, 0.8237, 0.5204], ["N", 0.5568, 0.0472, 0.9015], ["N", 0.8186, 0.476, 0.5188], ["Si", 0.553, 0.4941, 0.5263], ["Si", 0.8733, 0.5774, 0.7776], ["Si", 0.8651, 0.1568, 0.5219], ["N", 0.7816, 0.9485, 0.9484], ["O", 0.2421, 0.13, 0.9217], ["Si", 0.5127, 0.0658, 0.8503], ["Si", 0.179, 0.8066, 0.6848], ["N", 0.8517, 0.7209, 0.9565], ["N", 0.0469, 0.9056, 0.8068], ["N", 0.2649, 0.4463, 0.8084], ["Si", 0.1345, 0.0243, 0.9215], ["N", 0.8313, 0.0552, 0.6963], ["Si", 0.3006, 0.3779, 0.7102], ["Si", 0.9746, 0.7705, 0.4791], ["O", 0.9803, 0.4264, 0.4597], ["O", 0.0715, 0.963, 0.5937], ["Si", 0.8029, 0.8237, 0.7742]]}, "structure_after_r2scan": {"lattice_angstrom": [[11.115, 0.0, 0.0], [0.0, 11.115, 0.0], [0.0, 0.0, 32.513]], "sites_fractional": [["Ga", 0.006, 0.0176, 0.4256], ["Ga", 0.2027, 0.226, 0.4188], ["Ga", 0.0152, 0.5416, 0.4202], ["Ga", 0.2382, 0.7773, 0.4282], ["Ga", 0.4554, 0.9709, 0.4436], ["Ga", 0.6976, 0.1741, 0.4421], ["Ga", 0.531, 0.5109, 0.4243], ["Ga", 0.7882, 0.7983, 0.4286], ["P", 0.1263, 0.3899, 0.3822], ["As", 0.3717, 0.1194, 0.3899], ["P", 0.1255, 0.8873, 0.3804], ["As", 0.3711, 0.6274, 0.3906], ["P", 0.6266, 0.357, 0.3895], ["As", 0.8552, 0.1252, 0.3864], ["P", 0.6136, 0.8745, 0.3922], ["As", 0.8644, 0.6391, 0.3802], ["Ga", 0.9952, 0.2509, 0.3439], ["Ga", 0.2503, 0.0042, 0.3407], ["Ga", 0.0068, 0.7538, 0.3404], ["Ga", 0.2531, 0.5044, 0.3412], ["Ga", 0.5013, 0.2474, 0.3439], ["Ga", 0.7381, 0.9953, 0.3436], ["Ga", 0.5073, 0.7496, 0.3449], ["Ga", 0.7428, 0.4943, 0.343], ["P", 0.125, 0.125, 0.2991], ["As", 0.375, 0.375, 0.2991], ["P", 0.125, 0.625, 0.2991], ["As", 0.375, 0.875, 0.2991], ["P", 0.625, 0.125, 0.2991], ["As", 0.875, 0.375, 0.2991], ["P", 0.625, 0.625, 0.2991], ["As", 0.875, 0.875, 0.2991], ["Ga", 0.0044, 0.0, 0.2564], ["Ga", 0.2456, 0.25, 0.2564], ["Ga", 0.0044, 0.5, 0.2564], ["Ga", 0.2456, 0.75, 0.2564], ["Ga", 0.5044, 0.0, 0.2564], ["Ga", 0.7456, 0.25, 0.2564], ["Ga", 0.5044, 0.5, 0.2564], ["Ga", 0.7456, 0.75, 0.2564], ["P", 0.125, 0.375, 0.2137], ["As", 0.375, 0.125, 0.2137], ["P", 0.125, 0.875, 0.2137], ["As", 0.375, 0.625, 0.2137], ["P", 0.625, 0.375, 0.2137], ["As", 0.875, 0.125, 0.2137], ["P", 0.625, 0.875, 0.2137], ["As", 0.875, 0.625, 0.2137], ["Ga", 0.0044, 0.25, 0.1709], ["Ga", 0.2456, 0.0, 0.1709], ["Ga", 0.0044, 0.75, 0.1709], ["Ga", 0.2456, 0.5, 0.1709], ["Ga", 0.5044, 0.25, 0.1709], ["Ga", 0.7456, 0.0, 0.1709], ["Ga", 0.5044, 0.75, 0.1709], ["Ga", 0.7456, 0.5, 0.1709], ["P", 0.125, 0.125, 0.1282], ["As", 0.375, 0.375, 0.1282], ["P", 0.125, 0.625, 0.1282], ["As", 0.375, 0.875, 0.1282], ["P", 0.625, 0.125, 0.1282], ["As", 0.875, 0.375, 0.1282], ["P", 0.625, 0.625, 0.1282], ["As", 0.875, 0.875, 0.1282], ["Ga", 0.01, 0.994, 0.0814], ["Ga", 0.2493, 0.244, 0.0853], ["Ga", 0.0039, 0.501, 0.0876], ["Ga", 0.2462, 0.7454, 0.0848], ["Ga", 0.4964, 0.0103, 0.0839], ["Ga", 0.755, 0.2432, 0.0855], ["Ga", 0.5069, 0.5014, 0.086], ["Ga", 0.7427, 0.7542, 0.0856], ["P", 0.1305, 0.3802, 0.0444], ["As", 0.3624, 0.1258, 0.036], ["P", 0.1211, 0.8491, 0.0384], ["As", 0.392, 0.637, 0.039], ["P", 0.6235, 0.3651, 0.0473], ["As", 0.884, 0.1286, 0.035], ["P", 0.6325, 0.895, 0.0438], ["As", 0.8734, 0.621, 0.045], ["Ga", 0.0092, 0.2759, 0.9971], ["Ga", 0.26, 0.9543, 0.9949], ["Ga", 0.989, 0.7087, 0.9884], ["Ga", 0.2687, 0.4911, 0.0055], ["Ga", 0.513, 0.2508, 0.998], ["Ga", 0.7212, 0.0304, 0.993], ["Ga", 0.4976, 0.8038, 0.9992], ["Ga", 0.7463, 0.4861, 0.0078], ["N", 0.0816, 0.8336, 0.512], ["Si", 0.9362, 0.1501, 0.7124], ["N", 0.2941, 0.0923, 0.6066], ["N", 0.5153, 0.4206, 0.8159], ["Si", 0.9362, 0.228, 0.9083], ["O", 0.0377, 0.7646, 0.6807], ["Si", 0.1017, 0.1645, 0.5046], ["N", 0.1721, 0.9709, 0.8701], ["N", 0.3203, 0.871, 0.4696], ["Si", 0.2425, 0.1102, 0.8685], ["O", 0.0841, 0.6822, 0.449], ["N", 0.7896, 0.8112, 0.6761], ["Si", 0.958, 0.8307, 0.8423], ["Si", 0.31, 0.4242, 0.573], ["Si", 0.8633, 0.0151, 0.9122], ["Si", 0.3273, 0.5775, 0.6537], ["N", 0.1307, 0.4781, 0.8776], ["N", 0.5828, 0.061, 0.4701], ["Si", 0.5783, 0.5599, 0.8016], ["Si", 0.7963, 0.9514, 0.6583], ["N", 0.3895, 0.2982, 0.7438], ["Si", 0.5444, 0.5102, 0.7041], ["Si", 0.7798, 0.654, 0.8506], ["Si", 0.8936, 0.3673, 0.49], ["Si", 0.5545, 0.7218, 0.7315], ["Si", 0.3416, 0.2041, 0.6389], ["Si", 0.5439, 0.6953, 0.9037], ["Si", 0.1683, 0.8565, 0.8341], ["N", 0.2423, 0.3006, 0.6646], ["O", 0.464, 0.7285, 0.5706], ["O", 0.1402, 0.9226, 0.9561], ["Si", 0.8735, 0.578, 0.9311], ["Si", 0.7373, 0.7964, 0.9344], ["Si", 0.3941, 0.3925, 0.7853], ["N", 0.6522, 0.8167, 0.7557], ["N", 0.6185, 0.3763, 0.549], ["Si", 0.4429, 0.8113, 0.8321], ["Si", 0.0073, 0.9315, 0.5441], ["N", 0.4868, 0.3905, 0.9646], ["O", 0.222, 0.8828, 0.6423], ["Si", 0.0317, 0.2415, 0.8282], ["N", 0.6617, 0.611, 0.5443], ["O", 0.67, 0.7393, 0.6098], ["N", 0.9017, 0.4422, 0.5893], ["N", 0.7519, 0.9955, 0.6152], ["O", 0.2602, 0.6813, 0.6769], ["N", 0.8235, 0.9729, 0.7717], ["N", 0.9216, 0.8886, 0.4479], ["Si", 0.3166, 0.8926, 0.7553], ["N", 0.813, 0.2398, 0.4782], ["Si", 0.7471, 0.0788, 0.7385], ["N", 0.445, 0.8072, 0.8853], ["Si", 0.3424, 0.1576, 0.559], ["N", 0.0136, 0.3241, 0.9419], ["Si", 0.1218, 0.4409, 0.7784], ["O", 0.4218, 0.1577, 0.6783], ["N", 0.1737, 0.2357, 0.8491], ["O", 0.062, 0.2644, 0.607], ["O", 0.2803, 0.9107, 0.5566], ["N", 0.7324, 0.5655, 0.8093], ["N", 0.795, 0.1539, 0.9057], ["N", 0.7452, 0.0856, 0.538], ["N", 0.396, 0.4808, 0.6854], ["Si", 0.2357, 0.3784, 0.8563], ["O", 0.5086, 0.6769, 0.8235], ["N", 0.5917, 0.65, 0.6842], ["Si", 0.5157, 0.3216, 0.8582], ["N", 0.5825, 0.7891, 0.9471], ["N", 0.6098, 0.2474, 0.6234], ["Si", 0.9701, 0.0146, 0.7835], ["Si", 0.9032, 0.7176, 0.6931], ["N", 0.9865, 0.2871, 0.5255], ["Si", 0.4862, 0.9125, 0.9245], ["O", 0.8767, 0.8753, 0.5546], ["O", 0.8962, 0.913, 0.8777], ["N", 0.4028, 0.4994, 0.5368], ["O", 0.8471, 0.4607, 0.7434], ["N", 0.6002, 0.5452, 0.475], ["Si", 0.3886, 0.4413, 0.9271], ["N", 0.851, 0.6063, 0.6602], ["N", 0.5926, 0.0718, 0.7395], ["N", 0.3004, 0.8336, 0.8072], ["O", 0.0272, 0.0762, 0.7428], ["N", 0.0991, 0.1437, 0.4524], ["Si", 0.0385, 0.5866, 0.8529], ["N", 0.8959, 0.5838, 0.8774], ["N", 0.9886, 0.0663, 0.5209], ["Si", 0.5386, 0.9363, 0.7621], ["Si", 0.7517, 0.4654, 0.5667], ["N", 0.6122, 0.3155, 0.8987], ["Si", 0.2183, 0.9603, 0.5995], ["N", 0.6916, 0.7126, 0.8885], ["O", 0.2027, 0.8627, 0.7254], ["N", 0.7477, 0.4853, 0.9497], ["N", 0.8392, 0.764, 0.8201], ["N", 0.4444, 0.8249, 0.738], ["N", 0.5257, 0.5729, 0.7524], ["N", 0.8741, 0.7009, 0.7449], ["Si", 0.681, 0.3556, 0.6466], ["Si", 0.6078, 0.7508, 0.5651], ["O", 0.0446, 0.4494, 0.6564], ["N", 0.4034, 0.9162, 0.9685], ["O", 0.0495, 0.3153, 0.7854], ["O", 0.0296, 0.2215, 0.6853], ["N", 0.3821, 0.2944, 0.5909], ["N", 0.2502, 0.4619, 0.9495], ["Si", 0.1026, 0.4562, 0.9311], ["O", 0.2645, 0.6955, 0.529], ["Si", 0.7442, 0.5939, 0.4964], ["Si", 0.6452, 0.1667, 0.9188], ["Si", 0.7816, 0.356, 0.7165], ["O", 0.1827, 0.4391, 0.7314], ["N", 0.372, 0.0337, 0.7543], ["Si", 0.5509, 0.2635, 0.5777], ["O", 0.968, 0.1166, 0.8189], ["N", 0.9971, 0.0881, 0.9205], ["N", 0.6291, 0.8927, 0.545], ["O", 0.3654, 0.0867, 0.8463], ["Si", 0.7588, 0.9558, 0.5674], ["N", 0.0803, 0.7381, 0.8563], ["O", 0.6926, 0.4808, 0.6165], ["Si", 0.0275, 0.3612, 0.5705], ["O", 0.9474, 0.2984, 0.864], ["N", 0.506, 0.5482, 0.9119], ["Si", 0.3608, 0.6355, 0.5587], ["N", 0.2372, 0.1769, 0.5247], ["O", 0.1656, 0.4204, 0.5626], ["O", 0.5499, 0.1945, 0.8338], ["N", 0.6291, 0.1583, 0.9709], ["N", 0.8372, 0.6971, 0.4765], ["Si", 0.0913, 0.3099, 0.6532], ["N", 0.6341, 0.3899, 0.6989], ["Si", 0.5998, 0.0452, 0.5225], ["N", 0.0154, 0.5622, 0.954], ["N", 0.0158, 0.5441, 0.7994], ["N", 0.4967, 0.1371, 0.5496], ["Si", 0.7157, 0.6883, 0.6532], ["N", 0.53, 0.9352, 0.8166], ["Si", 0.6076, 0.4376, 0.9328], ["N", 0.3716, 0.3576, 0.8811], ["Si", 0.9005, 0.4686, 0.6424], ["Si", 0.4451, 0.1393, 0.7284], ["N", 0.817, 0.221, 0.7402], ["N", 0.8284, 0.3506, 0.6658], ["N", 0.3142, 0.5583, 0.6039], ["Si", 0.2408, 0.8358, 0.5144], ["N", 0.5517, 0.0411, 0.899], ["N", 0.8171, 0.4732, 0.5162], ["Si", 0.5538, 0.4954, 0.5236], ["Si", 0.8694, 0.5708, 0.7755], ["Si", 0.8648, 0.1555, 0.5178], ["N", 0.776, 0.941, 0.946], ["O", 0.2377, 0.1207, 0.9194], ["Si", 0.5074, 0.0585, 0.8478], ["Si", 0.1772, 0.8038, 0.6811], ["N", 0.8484, 0.7144, 0.9537], ["N", 0.0438, 0.8973, 0.804], ["N", 0.2595, 0.4346, 0.806], ["Si", 0.1304, 0.0146, 0.9192], ["N", 0.8337, 0.0508, 0.6936], ["Si", 0.2981, 0.3734, 0.7074], ["Si", 0.9821, 0.7716, 0.4745], ["O", 0.9735, 0.4259, 0.4554], ["O", 0.0767, 0.9581, 0.5877], ["Si", 0.7965, 0.8176, 0.7715]]}, "definitions": "The barrier for holes is the channel's valence edge less the insulator's, and that for electrons is the insulator's conduction edge less the channel's. By our own rule, the glass's valence edge passes over one filled level for every 20 anions, which in oxides usually puts it 0.2 to 0.7 eV under the highest, and with nitrogen can put it further. Its conduction edge passes over up to as many empty levels that are spread over fewer than ten atoms.", "run_times": ["r²SCAN and HSE06 on the channel's crystal in our DFT code (8 atoms): 49 s on 16 vCPUs (AMD EPYC).", "melt, quench and vibrations of the glass with PET-MAD, 6 runs (129 atoms): 2,822 to 3,154 s each on 4 vCPUs (AMD EPYC).", "r²SCAN relaxation of the glass in our DFT code, 5 runs (129 atoms): 83 to 142 s each on 16 vCPUs (AMD EPYC, Intel Xeon).", "levels of the glass in our DFT code, once with HSE06 and twice with dielectric-dependent PBE0, 5 runs (129 atoms): 141 to 441 s each on 16 vCPUs (AMD EPYC, Intel Xeon).", "r²SCAN relaxation of the glass in our DFT code, with no result: 363 s on 16 vCPUs (Intel Xeon).", "melt and quench of the insulator on the channel with PET-MAD, 10 runs (253 atoms): 692 to 1,811 s each on 16 vCPUs (AMD EPYC, Intel Xeon).", "r²SCAN relaxation of the stack in our DFT code, 10 runs (253 atoms): 152 to 381 s each on 16 vCPUs (AMD EPYC, Intel Xeon)."]}